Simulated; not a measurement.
{"material": "amorphous SiO₂/largely crystalline HfO₂ with an oxide layer of 50% Ac and 50% Sn", "family": "dipole layers between amorphous silica and largely crystalline hafnia", "design": {"dopant": "Ac", "codopant": "Sn", "share": 50}, "added_cations_1e14_per_cm2": {"Ac": 3.63, "Sn": 3.63}, "method": "Learned potentials made this structure. NEP89 quenched the two films, and PET-MAD relaxed them, and then, with every mass set to 25 u, melted the middle of the stack at 5000 K, held it at 3200 K for 4.5 ps, cooled it to 1400 K in 9 ps and then to 100 K, and relaxed it. r²SCAN at 500 eV (PAW, Γ point, dipole correction) then relaxed it for up to 12 steps, towards 0.12 eV/Å. Atoms tagged 0 stayed where the potentials put them, and those tagged 2 moved as one body. The undoped stacks' and crystalline oxides' values were calculated beforehand in the DFT code, with the same PAW files. A threshold shift is the vacuum step of a blank, which is the same stack with a layer of HfO₂, less this stack's.", "check_against_measurements": "This method missed its check: for six elements, differences between mean shifts were 0.32 V off, where 0.25 was allowed and predicting no change gives 0.44. That supports a large change's direction, and not its size. The other quantities are unchecked. No measured shift was compared for Ac. No measured shift was compared for Sn.", "limits": "There is no silicon channel, gate metal or fixed charge, and the layer was put at the interface by hand. The potentials have no explicit long-range electrostatics. PET-MAD's energies favour large dipoles more than r²SCAN's do, so it probably exaggerates differences between layers. The slab's free faces can set its gap. The melt's height is fixed by an assumed volume for each oxide, which the added thickness mostly repeats.", "note": "This is one small glass. Its step scatters from glass to glass by 0.6 to 1.2 V, depending on the layer, so only the mean of many is a prediction. A state's shares are as the DFT code divides it among the atoms, and another division would give other shares.", "zero_of_the_shifts": "The blank only adds HfO₂ to HfO₂, which should shift nothing, yet its vacuum step lies 0.26 ± 0.05 V from that of the stack with no layer, for an unknown cause. So the zero of these shifts is unsure by about that much, and those from the blank were mostly more negative than the measured ones.", "threshold_shift_of_all_cells_V": {"mean": -0.503, "standard_error": 0.077, "cells": 111, "mean_from_the_stack_with_no_layer": -0.244}, "left_out_of_the_mean_because": "the gap was under 0.2 eV", "r2SCAN": {"vacuum_step_hafnia_less_silica_eV": 0.723, "slab_gap_eV": 0.199, "highest_filled_state_shares": {"Si": 0.0, "O": 0.94, "Hf": 0.06, "Ac": 0.0, "Sn": 0.0}, "lowest_empty_state_shares": {"Si": 0.05, "O": 0.55, "Hf": 0.0, "Ac": 0.01, "Sn": 0.39}, "threshold_shift_V": -1.884, "largest_force_left_eV_per_angstrom": 0.576, "dopants": {"Ac": {"effective_coordination_number": 5.51, "oxygen_bond_angstrom": 2.536, "share_of_its_oxygens_on_Si": 0.36, "share_of_its_oxygens_on_Hf": 0.68}, "Sn": {"effective_coordination_number": 4.85, "oxygen_bond_angstrom": 2.03, "share_of_its_oxygens_on_Si": 0.44, "share_of_its_oxygens_on_Hf": 0.5}}, "Si_O_Si_bridges": 41, "oxygens_on_one_Si": 14, "O_O_bonds": 0}, "structure_from_the_learned_potentials": {"cell_angstrom": [10.5, 10.5, 30.0], "elements": "Si Si O O Si O Si O Si Si O O O O O O Si O O Si O O Si O O O O O Si O O O O Si O O Si Si O O Si O Si Si O O Si Si O O O O O O Si O O O O O O O Si O O Si O Si Si O O Si O O O O O O Hf O Hf O O O Hf O O O O O O O Hf O O Hf O O O Hf O Hf Hf Hf Hf O Hf O Hf Hf O Hf O O O O O Hf O O Hf Hf O O Hf Hf O O O O O O O O O Hf Hf O O O Hf O Hf Hf Ac O O Sn O Sn Sn O O O O O O O Ac Ac O Ac O O Sn O", "tags": "0101000011100001110111100100111111100110000111000101011000111001111011102221111221112111112212221111212212212112212121122121211112111222112111121111111111111111111111", "positions_angstrom": [[4.026, 0.804, 6.204], [7.441, 3.418, 12.305], [7.85, 9.579, 5.358], [5.856, 8.234, 12.355], [6.425, 9.243, 6.115], [7.815, 1.216, 8.571], [9.622, 6.257, 6.033], [5.628, 2.714, 8.851], [1.968, 9.51, 10.972], [5.045, 4.421, 13.976], [0.47, 5.476, 11.712], [0.784, 2.546, 5.513], [5.471, 4.987, 5.564], [0.204, 5.222, 5.332], [9.85, 6.064, 7.651], [5.248, 7.785, 9.279], [6.633, 1.721, 9.646], [1.84, 9.717, 9.373], [6.724, 6.075, 7.625], [6.285, 6.535, 9.134], [10.058, 4.401, 9.582], [4.354, 2.959, 14.107], [10.003, 4.222, 11.187], [9.876, 7.841, 5.686], [8.093, 5.905, 5.523], [1.659, 7.947, 11.464], [2.8, 4.302, 5.452], [1.184, 4.244, 7.525], [0.778, 8.223, 15.94], [5.844, 0.381, 10.058], [1.534, 6.14, 9.404], [2.413, 1.673, 9.709], [2.9, 0.782, 14.327], [4.723, 4.027, 9.16], [5.602, 5.218, 9.767], [3.598, 0.368, 7.737], [8.024, 10.09, 8.481], [0.817, 6.76, 10.747], [9.358, 5.412, 15.388], [4.524, 2.376, 6.048], [1.084, 0.961, 5.816], [5.212, 10.276, 5.731], [9.383, 9.387, 5.927], [8.611, 7.939, 10.654], [7.896, 2.478, 13.527], [5.736, 4.683, 15.46], [1.238, 4.073, 5.913], [2.177, 0.593, 8.526], [4.113, 4.438, 7.704], [3.523, 9.531, 11.441], [6.049, 7.687, 5.717], [10.057, 7.509, 10.082], [2.629, 0.649, 5.335], [8.181, 9.383, 9.948], [4.205, 1.412, 13.588], [6.734, 9.429, 7.717], [9.28, 9.691, 7.532], [1.032, 0.646, 7.404], [7.155, 2.527, 10.958], [3.678, 3.718, 10.369], [8.584, 4.539, 11.922], [10.432, 10.447, 5.234], [4.257, 4.004, 6.147], [8.71, 7.982, 12.232], [6.24, 4.362, 12.841], [3.094, 2.371, 11.041], [1.974, 2.569, 12.196], [0.467, 5.274, 8.545], [0.644, 1.614, 12.36], [7.574, 6.857, 10.042], [4.213, 1.584, 11.926], [6.55, 6.152, 6.03], [5.495, 9.856, 23.954], [7.961, 8.437, 22.611], [2.946, 9.98, 24.067], [5.552, 8.202, 15.369], [8.955, 1.808, 19.949], [1.556, 10.097, 20.478], [2.304, 4.372, 17.072], [10.468, 10.008, 24.11], [9.797, 1.433, 23.757], [7.172, 10.269, 17.659], [10.459, 8.224, 21.901], [9.615, 8.093, 15.776], [9.564, 4.771, 23.624], [1.983, 1.144, 18.4], [2.524, 4.836, 19.002], [9.895, 9.768, 19.119], [5.415, 0.383, 13.962], [0.23, 4.914, 21.968], [3.057, 6.637, 23.995], [7.985, 4.585, 22.44], [3.953, 1.42, 19.164], [0.561, 3.096, 23.904], [8.43, 6.463, 24.085], [6.717, 10.041, 22.384], [8.481, 8.031, 18.164], [10.182, 2.62, 11.453], [5.372, 5.072, 21.91], [5.344, 6.59, 16.774], [5.525, 1.381, 22.148], [5.664, 8.402, 19.86], [4.2, 8.319, 23.505], [1.89, 3.092, 22.378], [9.048, 9.699, 17.118], [2.713, 8.346, 22.091], [1.602, 10.043, 22.461], [10.378, 1.351, 13.739], [4.252, 1.133, 23.758], [0.331, 1.097, 19.815], [4.982, 8.026, 18.013], [9.622, 8.112, 23.662], [0.37, 6.523, 23.966], [5.377, 8.477, 21.888], [2.79, 4.884, 22.15], [0.172, 1.138, 22.033], [5.778, 1.823, 24.766], [4.327, 4.901, 20.069], [7.3, 9.606, 20.392], [8.648, 3.043, 24.466], [6.926, 6.411, 22.567], [0.569, 4.934, 19.79], [8.036, 0.953, 23.036], [0.25, 4.628, 17.725], [4.32, 5.02, 23.659], [9.312, 6.287, 17.276], [1.65, 7.861, 14.698], [7.828, 3.518, 17.565], [4.187, 6.906, 20.141], [3.476, 3.097, 23.828], [0.846, 7.304, 17.301], [5.362, 4.991, 18.315], [1.42, 2.804, 15.983], [5.549, 6.849, 23.942], [2.73, 1.228, 22.236], [1.684, 6.547, 22.397], [7.783, 1.676, 18.433], [4.092, 0.169, 16.82], [6.008, 4.376, 24.446], [3.802, 2.949, 20.395], [2.289, 0.996, 16.294], [9.493, 6.194, 19.436], [8.875, 8.148, 20.118], [6.837, 2.89, 23.526], [3.757, 7.985, 13.695], [1.016, 2.994, 20.412], [7.342, 6.432, 16.638], [5.368, 9.127, 10.726], [3.41, 5.877, 16.443], [8.218, 0.356, 13.234], [5.773, 3.378, 17.084], [1.04, 0.132, 11.708], [4.37, 10.04, 19.764], [4.187, 5.703, 13.603], [0.955, 9.819, 16.413], [6.548, 1.821, 16.11], [3.736, 2.873, 17.268], [1.43, 6.645, 20.381], [7.828, 7.073, 14.201], [9.404, 3.049, 15.591], [7.162, 7.009, 20.576], [2.441, 8.353, 19.045], [7.889, 9.995, 15.164], [5.813, 2.078, 18.766], [5.942, 10.381, 15.938], [9.441, 1.203, 17.261]]}, "structure_after_r2SCAN": {"cell_angstrom": [10.5, 10.5, 30.0], "elements": "Si Si O O Si O Si O Si Si O O O O O O Si O O Si O O Si O O O O O Si O O O O Si O O Si Si O O Si O Si Si O O Si Si O O O O O O Si O O O O O O O Si O O Si O Si Si O O Si O O O O O O Hf O Hf O O O Hf O O O O O O O Hf O O Hf O O O Hf O Hf Hf Hf Hf O Hf O Hf Hf O Hf O O O O O Hf O O Hf Hf O O Hf Hf O O O O O O O O O Hf Hf O O O Hf O Hf Hf Ac O O Sn O Sn Sn O O O O O O O Ac Ac O Ac O O Sn O", "tags": "0101000011100001110111100100111111100110000111000101011000111001111011102221111221112111112212221111212212212112212121122121211112111222112111121111111111111111111111", "positions_angstrom": [[4.026, 0.804, 6.204], [7.499, 3.227, 12.212], [7.85, 9.579, 5.358], [5.862, 8.089, 12.216], [6.425, 9.243, 6.115], [7.815, 1.216, 8.571], [9.622, 6.257, 6.033], [5.628, 2.714, 8.851], [2.004, 9.418, 10.899], [5.043, 4.3, 13.834], [0.575, 5.3, 11.73], [0.784, 2.546, 5.513], [5.471, 4.987, 5.564], [0.204, 5.222, 5.332], [9.85, 6.064, 7.651], [5.157, 7.765, 9.188], [6.605, 1.668, 9.586], [1.906, 9.661, 9.307], [6.724, 6.075, 7.625], [6.268, 6.577, 9.132], [10.081, 4.368, 9.576], [4.35, 2.85, 13.971], [10.065, 4.095, 11.166], [9.876, 7.841, 5.686], [8.093, 5.905, 5.523], [1.724, 7.868, 11.416], [2.8, 4.302, 5.452], [1.184, 4.244, 7.525], [0.631, 8.316, 15.647], [5.896, 0.289, 10.024], [1.419, 6.234, 9.414], [2.342, 1.714, 9.658], [2.758, 0.797, 14.06], [4.75, 4.044, 9.152], [5.665, 5.219, 9.767], [3.598, 0.368, 7.737], [8.024, 10.09, 8.481], [0.795, 6.672, 10.86], [9.209, 5.419, 15.208], [4.524, 2.376, 6.048], [1.084, 0.961, 5.816], [5.212, 10.276, 5.731], [9.383, 9.387, 5.927], [8.517, 8.18, 10.788], [7.92, 2.072, 13.281], [5.682, 4.67, 15.303], [1.238, 4.073, 5.913], [2.177, 0.593, 8.526], [4.113, 4.438, 7.704], [3.515, 9.53, 11.429], [6.049, 7.687, 5.717], [9.894, 7.406, 10.584], [2.629, 0.649, 5.335], [8.35, 9.54, 9.948], [4.15, 1.322, 13.418], [6.734, 9.429, 7.717], [9.28, 9.691, 7.532], [1.032, 0.646, 7.404], [7.204, 2.466, 10.839], [3.639, 3.766, 10.311], [8.663, 4.367, 11.947], [10.432, 10.447, 5.234], [4.257, 4.004, 6.147], [8.55, 8.835, 12.338], [6.366, 4.159, 12.845], [3.075, 2.399, 10.962], [1.946, 2.53, 12.131], [0.467, 5.274, 8.545], [0.695, 1.476, 12.226], [7.474, 7.104, 10.138], [4.207, 1.576, 11.759], [6.55, 6.152, 6.03], [5.422, 9.945, 23.669], [7.887, 8.526, 22.326], [2.872, 10.069, 23.782], [5.562, 8.132, 15.188], [8.741, 1.77, 19.92], [1.524, 10.309, 20.191], [2.198, 4.457, 16.752], [10.395, 10.096, 23.825], [9.723, 1.522, 23.472], [7.08, 10.252, 17.409], [10.375, 8.295, 21.601], [9.47, 8.158, 15.546], [9.49, 4.859, 23.339], [1.893, 1.205, 18.125], [2.42, 4.91, 18.657], [9.871, 9.728, 18.949], [5.317, 0.236, 13.745], [0.178, 4.978, 21.676], [2.983, 6.726, 23.71], [7.911, 4.674, 22.155], [3.711, 1.436, 19.167], [0.487, 3.185, 23.619], [8.356, 6.552, 23.8], [6.643, 10.13, 22.099], [8.408, 8.078, 17.958], [10.199, 2.475, 11.36], [5.305, 5.145, 21.621], [5.256, 6.548, 16.678], [5.451, 1.47, 21.863], [5.595, 8.469, 19.594], [4.126, 8.408, 23.22], [1.816, 3.181, 22.093], [9.024, 9.721, 17.021], [2.639, 8.435, 21.806], [1.528, 10.132, 22.176], [10.336, 1.026, 13.541], [4.178, 1.222, 23.473], [0.148, 1.187, 19.54], [4.875, 8.091, 17.752], [9.548, 8.201, 23.377], [0.296, 6.612, 23.681], [5.326, 8.535, 21.609], [2.717, 4.973, 21.865], [0.11, 1.239, 21.758], [5.704, 1.912, 24.481], [4.17, 5.011, 19.87], [7.227, 9.716, 20.083], [8.574, 3.132, 24.181], [6.852, 6.5, 22.282], [0.497, 5.0, 19.525], [7.962, 1.042, 22.751], [0.118, 4.671, 17.438], [4.246, 5.109, 23.374], [9.276, 6.377, 17.082], [1.426, 7.989, 14.337], [7.623, 3.399, 17.535], [4.105, 6.985, 19.864], [3.403, 3.186, 23.544], [0.777, 7.347, 16.97], [5.223, 4.965, 18.105], [1.273, 2.862, 15.705], [5.475, 6.938, 23.657], [2.656, 1.317, 21.952], [1.61, 6.636, 22.112], [7.558, 1.583, 18.445], [3.952, 0.107, 16.508], [5.935, 4.465, 24.161], [3.614, 3.074, 20.244], [2.239, 1.09, 16.089], [9.428, 6.252, 19.189], [8.811, 8.19, 19.95], [6.764, 2.979, 23.241], [3.676, 7.778, 13.654], [0.883, 3.046, 20.069], [7.258, 6.434, 16.493], [5.269, 9.067, 10.686], [3.345, 5.951, 16.052], [8.51, 0.171, 13.285], [5.619, 3.294, 16.916], [1.02, 0.025, 11.553], [4.277, 10.063, 19.566], [4.208, 5.511, 13.256], [0.793, 9.899, 16.168], [6.388, 1.803, 15.845], [3.571, 2.911, 16.927], [1.372, 6.699, 20.096], [7.621, 6.917, 14.145], [9.273, 3.09, 15.688], [7.093, 7.084, 20.284], [2.329, 8.474, 18.813], [7.853, 10.046, 14.998], [5.542, 1.993, 18.571], [5.814, 10.361, 15.747], [9.376, 1.242, 17.384]]}, "run_times": ["melt and quench of 2 cells with the learned potential PET-MAD, 64 runs (166 atoms): 2,729 to 7,114 s each on 4 vCPUs (AMD EPYC, Intel Xeon).", "r²SCAN relaxation, 127 runs (166 atoms): 375 to 3,554 s each on 16 vCPUs (AMD EPYC, Intel Xeon).", "HSE06 single point, 3 runs (166 atoms): 745 to 1,917 s each on 16 vCPUs (AMD EPYC, Intel Xeon)."]}